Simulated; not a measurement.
{"formula": "Cs2CuF8", "space_group": "C2/m", "property": "magnetic ground state among collinear orders", "method": {"name": "r²SCAN", "program": "dft", "known_error": "On insulators without a U in our tests, it told rightly whether a magnet has a net moment or is an antiferromagnet in 124 of 135, missed measured ordered moments by 0.4 μB on average, and gave an order to 9 of 22 that really have none. Its competing phases and elements may have used any of our builds. Put on one zero, their energies agreed within 0.13 meV per atom in nine of ten, but about one magnetic run in fifty ended in another state."}, "notes": ["The moments are spins alone, and a site's is that within a sphere whose radius is about 0.4 of its atom's shortest bond.", "A label such as F1 counts that element's sites, in the structure's order."], "caution": "Some of these results are doubtful; see the notes after them.", "structure": {"cell": {"a": 11.308, "b": 6.026, "c": 7.267, "beta": 125.46}, "sites": [["Cs", "4i", 0.2361, 0, 0.7177], ["Cu", "2a", 0, 0, 0], ["F", "4i", 0.1966, 0, 0.2645], ["F", "4i", 0.4938, 0, 0.3982], ["F", "8j", 0.0431, 0.2083, 0.8745]], "relaxed_in": "r²SCAN", "starting_structure": "a calculated one from the Alexandria database"}, "values": {"magnetic_order": "ferromagnetic", "kind_of_order_is_decided_in_this_method": false, "net_moment_μB_per_formula_unit": 1.0, "magnetisation_T": 0.058, "site_moments_μB": {"Cu": 0.52, "F1": 0.21}, "list_of_orders": [{"order": "spins opposed in all of the Cu–Cu pairs at 6.03 Å, half at 6.41 Å, half at 6.80 Å and all at 7.27 Å", "energy_meV_per_magnetic_atom": -0.2}, {"order": "spins opposed in all of the Cu–Cu pairs at 6.03 Å, half at 6.41 Å, half at 6.80 Å and none at 7.27 Å", "energy_meV_per_magnetic_atom": -0.1}, {"order": "spins opposed in none of the Cu–Cu pairs at 6.03 Å, all at 6.41 Å, all at 6.80 Å and none at 7.27 Å", "energy_meV_per_magnetic_atom": -0.1}, {"order": "parallel spins", "energy_meV_per_magnetic_atom": 0}]}, "ground_state": {"method": "r²SCAN", "program": "dft", "energy_above_hull_meV_per_atom": 27}, "notes_on_the_results": {"notes": ["By their coarse meshes of k-points, the list's energies can be several meV off.", "The lowest orders that were compared lie within 1 meV per magnetic atom of each other, so in this method the crystal would order only below about 10 K, if at all, unless other pairs of spins couple more strongly.", "The magnetic order is undecided, since the lowest states are too close to rank with confidence. One of them has opposed spins and no net moment, and the values are for another.", "No state is clearly lower than this one, of those found from seven collinear starts. The list's distances and energies, per Cu, are from rougher runs with fewer k-points, on the structure relaxed from parallel spins. With the full k-points, and relaxed only where that promised a gain, the best other state lies 0.2 meV per Cu lower. That is so slight that parallel spins are shown by convention. The gap depends on the order: in r²SCAN and on the same k-points, another state, with opposed spins and no net moment, has a gap that is 0.09 eV wider. The list leaves out further states, from 0.0 up.", "Without a U, the gap in r²SCAN of a compound with moments on an open d shell can be several times too narrow."]}}